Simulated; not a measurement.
{"formula": "Au14InGe", "space_group": "Amm2", "property": "plasma frequency and Fermi velocity", "method": {"name": "r²SCAN", "program": "The DFT code and BoltzTraP2 26.3.1", "known_error": "In our tests on 28 metals, its plasma frequencies missed the measured ones by 13% in the median and were mostly too high, most of all in the magnets Fe and FeSn, at 1.7 and 2.6 times the measured."}, "notes": ["BoltzTraP2 interpolated the bands from 6118 irreducible k-points. The sums over the Fermi surface are at 300 K, without spin–orbit coupling. The plasma frequency is Drude's, unscreened. All electrons are taken to have one mean free path λ, which isn't calculated. Correlations that make electrons heavier are left out."], "structure": {"cell": {"a": 9.565, "b": 5.932, "c": 10.052}, "sites": [["Au", "2a", 0, 0, 0], ["Au", "2a", 0, 0, 0.5003], ["Au", "4c", 0.2499, 0, 0.1677], ["Au", "4c", 0.2494, 0, 0.6684], ["Au", "4d", 0, 0.2505, 0.7494], ["Au", "4e", 0.5, 0.2493, 0.2496], ["Au", "8f", 0.2496, 0.2484, 0.4184], ["In", "2b", 0.5, 0, 0.9981], ["Ge", "2b", 0.5, 0, 0.499]], "relaxed_in": "r²SCAN", "starting_structure": "a calculated one from the Alexandria database"}, "values": {"plasma_frequency_eV": 5.56, "rms_fermi_velocity_1e5_m_per_s": 8.96, "resistivity_times_mean_free_path_1e-16_ohm_m2": 15.1, "lowest_plasma_frequency_eV": 5.44, "highest_plasma_frequency_eV": 5.63, "resistivity_times_mean_free_path_along_best_axis_1e-16_ohm_m2": 14.4, "resistivity_times_mean_free_path_along_worst_axis_1e-16_ohm_m2": 16.0}, "ground_state": {"method": "r²SCAN", "program": "dft", "energy_above_hull_meV_per_atom": 50, "magnetic_order": "none"}, "notes_on_the_results": {"notes": ["The plasma frequency is 5.63 eV along b, 5.62 along a and 5.44 along c, with a root mean square of 5.56. On their own k-mesh, these sums have 0.26 states per eV and atom at the Fermi level.", "The resistivity times λ is 14.4 × 10⁻¹⁶ Ω m² along b, 15.0 along a and 16.0 along c, with a harmonic mean of 15.1."]}, "run_times": {"this_property": ["r²SCAN single point with band energies, 24 runs (16 atoms, 180 k-points): from 18 s (bands at 55 k-points) to 3.9 min (bands at 612 k-points) on 16 vCPUs, summing to 61 min.", "BoltzTraP2, band interpolation and Boltzmann transport, 5 runs (16 atoms, 6 bands): from 5 s (55 irreducible k-points) to 33 s (2,288 irreducible k-points) on 4 vCPUs (Intel Xeon), summing to 72 s.", "BoltzTraP2, band interpolation and Boltzmann transport (16 atoms, 6 bands, 6,118 irreducible k-points): 2.9 min on 32 vCPUs (AMD EPYC).", "Together these used 18 vCPU-hours."]}}